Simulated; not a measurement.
{"formula": "MgCl2·2H2O", "space_group": "C2/m", "property": "refractive index and optical absorption", "method": {"name": "r²SCAN+rVV10 by independent particles, moved to HSE06's gap, without excitons, local fields, phonons or spin–orbit coupling", "program": "dft", "known_error": "In our tests on 54 crystals with direct gaps over 1.2 eV, it missed the refractive index measured below the gap by 3% on average, while Abbe numbers were about a quarter too high, and absorption near the edge was often only half the measured."}, "notes": ["Local fields would lower the index and the absorption most for light polarised perpendicular to its chains.", "The onsets share the error of HSE06's gap. In our tests on 19 crystals other than halides to which it gave over 6 eV, HSE06 missed the measured gap, mostly an edge of absorption, by 0.65 eV on average, and was usually too narrow.", "The remaining notes are on the crystal's structure and ground state.", "The gap in r²SCAN+rVV10 is typically 20 to 30% too narrow, by our tests."], "structure": {"cell": {"a": 7.2, "b": 8.464, "c": 3.627, "beta": 98.17}, "sites": [["Mg", "2a", 0, 0, 0], ["O", "4g", 0, 0.2385, 0], ["H", "8j", 0.0836, 0.3072, 0.1628], ["Cl", "4i", 0.2451, 0, 0.5536]], "relaxed_in": "r²SCAN+rVV10", "starting_structure": "a measured one from the Crystallography Open Database"}, "values": {"refractive_index_at_long_wavelengths": 1.6, "electronic_permittivity": 2.57, "refractive_index_at_589_nm": 1.62, "refractive_index_at_589_nm_by_polarisation": {"at 38° from c": 1.58, "along b": 1.61, "at 47° from a": 1.66}, "birefringence_at_long_wavelengths": 0.076, "birefringence_at_589_nm": 0.077, "abbe_number": 60, "onset_of_direct_absorption_at_1_per_μm_eV": 7.03, "onset_above_band_gap_eV": 0.07, "onset_of_direct_absorption_at_10_per_μm_eV": 7.79, "direct_absorption_at_589_nm_per_μm": 0, "efficiency_of_an_ideal_solar_cell_0.5_μm_thick_by_direct_absorption_percent": 0.0}, "ground_state": {"method": "r²SCAN+rVV10", "program": "dft", "energy_above_hull_meV_per_atom": 0, "magnetic_order": "none"}, "notes_on_the_results": {"notes": ["Every transition is moved up by 0.86 eV, which makes the least direct gap 6.96 eV, as in HSE06. That is also its band gap.", "The transition across r²SCAN+rVV10's least direct gap, at Γ, is allowed: its Kane energy 2|p|²/m is 2.90 eV, as a mean over polarisations.", "Some polarisation reaches 1 per μm at 6.97 eV, and at 7.39 eV all of them do, a spread of 0.43 eV. The first polarisation lies at 33° from a and the last at 41° from c, 89° apart.", "Up to 14 eV, the mean ε₂, smoothed, has peaks of 4.8 at 10.9 eV and 4.1 at 12.5 eV."]}, "run_times": {"this_property": ["HSE06 single point with band energies (9 atoms, 54 k-points, bands at 5 k-points): 8 s on 16 vCPUs (AMD EPYC).", "r²SCAN+rVV10 single point with independent-particle optics, 2 runs (9 atoms, 144 k-points): 10 s (1 k-point for the optics, 18 empty bands) and 2.5 min (27 empty bands) on 4 vCPUs.", "Together these used 13 vCPU-minutes."]}}